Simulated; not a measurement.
{"formula": "MgV8O20", "space_group": "Pm", "property": "band gap", "method": {"name": "HSE06, without phonons or spin–orbit coupling", "program": "dft"}, "notes": ["HSE06 exaggerates a metal's splitting of the spins, and can make a half-metal of one that really has no such gap, or no moments.", "The calculation keeps the crystal's symmetry, so it could miss a gap that needs orbitals or charges to order, or atoms to pair.", "The remaining notes are on the crystal's structure and ground state.", "r²SCAN+U+rVV10 can choose the wrong magnetic order, or give one to a crystal that really has none.", "A U can give moments to a compound with one d electron that really has none, as it does the metal SrVO₃, and VO₂, whose ions really pair."], "caution": "Some of these results are doubtful; see the notes after them.", "values": {"band_gap_eV": 0.0, "gap_of_one_spin_eV": 3.03, "sizes_of_the_largest_moments_within_atomic_spheres_μB": {"V": 0.69}}, "structure": {"cell": {"a": 9.855, "b": 3.591, "c": 9.906, "beta": 88.7}, "sites": [["Mg", "1a", 0.0322, 0, 0.0374], ["V", "1a", 0.1274, 0, 0.7146], ["V", "1a", 0.3275, 0, 0.1157], ["V", "1a", 0.6292, 0, 0.1921], ["V", "1a", 0.811, 0, 0.8067], ["V", "1b", 0.1837, 0.5, 0.3268], ["V", "1b", 0.3756, 0.5, 0.6906], ["V", "1b", 0.684, 0.5, 0.5959], ["V", "1b", 0.8717, 0.5, 0.2498], ["O", "1a", -0.0046, 0, 0.844], ["O", "1a", 0.0407, 0, 0.5838], ["O", "1a", 0.1833, 0, 0.2561], ["O", "1a", 0.2321, 0, -0.0175], ["O", "1a", 0.3243, 0, 0.67], ["O", "1a", 0.497, 0, 0.0658], ["O", "1a", 0.5349, 0, 0.3229], ["O", "1a", 0.6842, 0, 0.656], ["O", "1a", 0.751, 0, 0.9576], ["O", "1a", 0.8223, 0, 0.2531], ["O", "1b", 0.0123, 0.5, 0.3666], ["O", "1b", 0.1796, 0.5, 0.744], ["O", "1b", 0.262, 0.5, 0.4646], ["O", "1b", 0.3234, 0.5, 0.1759], ["O", "1b", 0.4579, 0.5, 0.8248], ["O", "1b", 0.5106, 0.5, 0.5643], ["O", "1b", 0.6831, 0.5, 0.1734], ["O", "1b", 0.7599, 0.5, 0.4513], ["O", "1b", 0.814, 0.5, 0.7432], ["O", "1b", 0.9781, 0.5, 0.1057]], "relaxed_in": "r²SCAN+U+rVV10 (U = 1 eV on V)", "starting_structure": "a calculated one from the Materials Project"}, "ground_state": {"method": "r²SCAN+U+rVV10", "program": "dft", "energy_above_hull_meV_per_atom": 53, "band_gap_eV": 0.0, "magnetic_order": "ferromagnetic", "kind_of_order_is_decided_in_this_method": false}, "notes_on_the_results": {"notes": ["The bands touch, cross or nearly do, so any gap is under 0.05 eV.", "The band edges aren't followed once the gap has closed, so how far the bands overlap or have crossed is unknown.", "It is a half-metal in HSE06: the minority spin has a gap of 3.03 eV, with the Fermi level about 2.8 eV above the gap's lower edge.", "In r²SCAN+U+rVV10 it is a half-metal too.", "The remaining notes are on the crystal's structure and ground state.", "The crystal's relaxation moved far from the starting structure.", "The crystal's strongest bonds, judged by their lengths, formed layers before its relaxation, and now form a three-dimensional network.", "The magnetic order is undecided, since the lowest states are too close to rank with confidence.", "The ground state's Fermi level lies about 0.9 eV above a gap of about 1.3 eV, with 2 electrons between them for every 29 atoms.", "The crystal comes out as a metal with its U, which suits insulators: a U favours moments, and an order of charges or orbitals that would open a gap can be missed."], "on_the_method": {"known_error": "In our tests HSE06 and r²SCAN disagreed on which magnets are half-metals, as on Co₂MnSi and Co₂FeSi, and we have no test of one spin's gap against measurement."}}, "run_times": {"this_property": ["HSE06 single point with band energies (29 atoms, 48 k-points, bands at 4 k-points, spin-polarised): 42 min on 16 vCPUs (AMD EPYC).", "HSE06 single point with band energies (29 atoms, 48 k-points, bands at 4 k-points, spin-polarised): 17 min on 32 vCPUs (AMD EPYC).", "PBEsol+U single point, 2 runs (29 atoms, 8 k-points, spin-polarised): 18 to 37 s each on 4 vCPUs.", "PBEsol+U search for the lowest filling of the orbitals (29 atoms, 8 k-points, spin-polarised, light settings): 5.7 min on 4 vCPUs (Intel Xeon).", "Together these used 21 vCPU-hours."]}}